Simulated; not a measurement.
{"formula": "Pd2Cu5Au5", "space_group": "C2/m", "property": "electric field gradients and quadrupole couplings", "method": {"name": "r²SCAN", "program": "our DFT code", "known_error": "These runs use's own PAW data, which differ from the ground state's."}, "notes": ["The gradients are for atoms at rest. Vzz is the tensor's principal value of largest size. A coupling is the size of eQVzz/h, for the isotope's tabulated quadrupole moment Q (Stone, IAEA, INDC(NDS)-0833, 2021). A site's number counts its element's sites in the structure's order.", "Spin–orbit coupling is left out, which can move the gradients at and beside Au. In our tests it moved some heavy elements' by next to nothing, and Bi's in Bi₂Se₃ by over half."], "caution": "Some of these results are doubtful; see the notes after them.", "structure": {"cell": {"a": 12.491, "b": 4.456, "c": 7.338, "beta": 120.39}, "sites": [["Pd", "4i", 0.1595, 0, 0.8052], ["Cu", "2a", 0, 0, 0], ["Cu", "4i", 0.0772, 0, 0.3959], ["Cu", "4i", 0.2368, 0, 0.2209], ["Au", "2d", 0, 0.5, 0.5], ["Au", "4i", 0.3207, 0, 0.6375], ["Au", "4i", 0.4133, 0, 0.0714]], "relaxed_in": "r²SCAN", "starting_structure": "a calculated one from the Alexandria database"}, "values": {"sites": {"Pd": {"Vzz_1e21_V_per_m2": 1.01, "asymmetry": 0.22, "isotope": "105Pd", "quadrupole_coupling_size_MHz": 16.1, "highest_NQR_line_MHz": 4.79}, "Cu1": {"Vzz_1e21_V_per_m2": 1.75, "asymmetry": 0.15, "isotope": "63Cu", "quadrupole_coupling_size_MHz": 9.32, "highest_NQR_line_MHz": 4.68}, "Cu2": {"Vzz_1e21_V_per_m2": -1.04, "asymmetry": 0.76, "isotope": "63Cu", "quadrupole_coupling_size_MHz": 5.56, "highest_NQR_line_MHz": 3.03}, "Cu3": {"Vzz_1e21_V_per_m2": 1.16, "asymmetry": 0.19, "isotope": "63Cu", "quadrupole_coupling_size_MHz": 6.17, "highest_NQR_line_MHz": 3.1}, "Au1": {"Vzz_1e21_V_per_m2": -6.52, "asymmetry": 0.74, "Vzz_axis": "towards a neighbouring Au", "isotope": "197Au", "quadrupole_coupling_size_MHz": 86.2, "highest_NQR_line_MHz": 46.9}, "Au2": {"Vzz_1e21_V_per_m2": -2.7, "asymmetry": 0.67, "Vzz_axis": "at 75° to its shortest bond (to Cu)", "isotope": "197Au", "quadrupole_coupling_size_MHz": 35.8, "highest_NQR_line_MHz": 19.2}, "Au3": {"Vzz_1e21_V_per_m2": -2.63, "asymmetry": 0.72, "Vzz_axis": "towards a neighbouring Au", "isotope": "197Au", "quadrupole_coupling_size_MHz": 34.8, "highest_NQR_line_MHz": 18.8}}}, "ground_state": {"method": "r²SCAN", "program": "our DFT code", "energy_above_hull_meV_per_atom": 55, "magnetic_order": "none"}, "notes_on_the_results": {"notes": ["At Au1, a coarser mesh of k-points changes the gradient by 8%.", "At Au2, a coarser mesh of k-points changes the gradient by 17%.", "At Au3, a coarser mesh of k-points changes the gradient by 18%.", "By Löwdin's projections in our DFT code, Au1's d orbitals hold 9.76 electrons, and dxy + dx²−y² − (dxz + dyz)/2 − dz² is +0.02, with z along the axis of Vzz; Au2's d orbitals hold 9.75 electrons, and dxy + dx²−y² − (dxz + dyz)/2 − dz² is +0.01, with z along the axis of Vzz; Au3's d orbitals hold 9.75 electrons, and dxy + dx²−y² − (dxz + dyz)/2 − dz² is +0.01, with z along the axis of Vzz. These counts move charge from anions to cations, so they compare only between sites with like neighbours, and to about 0.03 electron. A positive imbalance makes Vzz more positive, but uneven p orbitals, which aren't counted, often outweigh it.", "The gradient at Pd is what is left of large parts that cancel. In our repeats of gradients over 0.3 × 10²¹ V/m² that passed our other checks, our DFT code's and VASP's sizes differed by over a quarter at 3 of 36 sites of Pd.", "The gradient at Au1, Au2 and Au3 is less sure than the known error says. Those of linear gold(I) were 11 to 38% too small, and those of square-planar gold(III) up to 1.9 mm/s off, most of all where the measured one is near zero.", "At Pd, Cu1, Cu2 and Cu3, a coarser mesh of k-points may change the gradient by up to a quarter, or by 0.04 × 10²¹ V/m² where it is small."]}, "run_times": {"this_property": ["Our DFT code, r²SCAN single point with electric field gradients (12 atoms, 980 k-points): 22 s on 16 vCPUs (Intel Xeon).", "Our DFT code, r²SCAN single point with electric field gradients on a coarser k-mesh as a check (12 atoms, 576 k-points): 69 s on 4 vCPUs (Intel Xeon).", "Our DFT code, r²SCAN single point (12 atoms, 576 k-points): 49 s on 16 vCPUs (Intel Xeon).", "Together these used 24 vCPU-minutes."]}}